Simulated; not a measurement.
{"formula": "K2AsHF6", "space_group": "P1", "property": "orbital make-up of the electronic states", "method": {"name": "r²SCAN, with Löwdin's projections of the states", "program": "our DFT code", "known_error": "In our tests on 61 crystals, our DFT code and VASP agreed within 0.05 eV on a centre and 1 point on a share nine times in ten, but another choice of orbitals often changes a share by 10 to 60% of itself, and typically moves a centre by 0.1 eV, or by 0.3 for an early metal's d and 0.7 for a metal's p."}, "notes": ["Our DFT code projects the states on free atoms' orbitals, made orthogonal by Löwdin's method, and our own script averages over energy, so counts and shares are approximate.", "A shell's centre is the mean energy of the middle 80% of its filled states, over all its element's atoms, and its marks are the means around their 10% and 90% points. Its count includes its share of the bonds, so a formally empty shell has one too.", "What a shell has below the lowest energy that is counted, as in the 2s bands of N, O and F, is left out, so its count can be short.", "Energies are from the valence-band top, and states are counted down to −12 eV, or −17 for K 3p and As 4s. A shell may have gaps between its marks, so its centre is a mean and needn't be a level. Weight in a distant band can pull a mark far out, and the centre too.", "The shares of the highest filled and the lowest empty state are means over any states that are degenerate with them. Those within 0.3 eV can differ, since a flatter band nearby can outweigh that state.", "The rest of the states lies in shells that aren't named, such as most elements' outer s, or in no orbital, as between the atoms. Most metals' empty p shells aren't projected on, so their neighbours' counts and shares take in part of that weight.", "The remaining notes are on the crystal's structure and ground state.", "The gap of a halide in r²SCAN is typically 25 to 35% too narrow, by our tests."], "caution": "The crystal's structure or ground state is in some doubt; see the notes after the results.", "structure": {"cell": {"a": 4.95, "b": 6.717, "c": 6.278, "alpha": 66.17, "beta": 66.6, "gamma": 71.34}, "sites": [["K", "1a", 0, 0, 0], ["K", "1a", 0.4536, 0.539, 0.6371], ["As", "1a", 0.2083, 0.2772, 0.3109], ["H", "1a", 0.5748, 0.6553, 0.092], ["F", "1a", 0.0563, 0.3619, 0.6126], ["F", "1a", 0.1641, 0.9981, 0.5073], ["F", "1a", 0.4133, 0.1639, 0.0372], ["F", "1a", 0.3979, 0.6286, 1.0179], ["F", "1a", 0.5659, 0.2257, 0.3426], ["F", "1a", 0.7168, 0.6796, 0.1651]], "relaxed_in": "r²SCAN", "starting_structure": "a calculated one from the Alexandria database"}, "values": {"filled_shells": {"K 3p": {"electrons_per_atom": 6.0, "centre_eV": -10.84, "lower_mark_eV": -11.0, "upper_mark_eV": -10.7}, "As 4s": {"electrons_per_atom": 1.6, "centre_eV": -6.46, "lower_mark_eV": -9.6, "upper_mark_eV": -0.1}, "As 4p": {"electrons_per_atom": 1.3, "centre_eV": -4.31, "lower_mark_eV": -5.5, "upper_mark_eV": -0.2}, "H 1s": {"electrons_per_atom": 0.3, "centre_eV": -6.2, "lower_mark_eV": -6.3, "upper_mark_eV": -6.1}, "F 2p": {"electrons_per_atom": 5.6, "centre_eV": -3.02, "lower_mark_eV": -5.7, "upper_mark_eV": -1.7}}, "shares_within_0.3_eV_of_the_valence_band_top_percent": {"F 2p": 60, "As 4s": 25, "As 4p": 12, "the rest": 3}, "shares_within_0.3_eV_of_the_conduction_band_bottom_percent": {"As 4p": 67, "F 2p": 17, "As 4s": 1, "the rest": 15}, "shares_of_the_highest_filled_state_percent": {"F 2p": 59, "As 4s": 26, "As 4p": 13, "the rest": 2}, "shares_of_the_lowest_empty_state_percent": {"As 4p": 65, "F 2p": 16, "As 4s": 1, "the rest": 17}}, "ground_state": {"method": "r²SCAN", "program": "our DFT code", "energy_above_hull_meV_per_atom": 29, "magnetic_order": "none"}, "notes_on_the_results": {"notes": ["The highest energy at which K 3p holds most of the states is −10.70 eV, and the next band begins 1.00 eV above that.", "The remaining notes are on the crystal's structure and ground state.", "The crystal's relaxation moved far from the starting structure.", "Started from a learned potential's guess instead, DFT relaxes the crystal into another form, with space group P1 and 16.17 Å³ per atom, which is 6 meV per atom lower, and which the energy above the hull doesn't count."]}, "run_times": {"this_property": ["Our DFT code, r²SCAN single point with density of states (10 atoms, 120 k-points, 1,260-point k-mesh for the density of states): 72 s on 16 vCPUs (Intel Xeon)."]}}